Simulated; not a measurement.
{"formula": "Pt3AuB", "space_group": "C2/m", "property": "Bader charges", "method": {"name": "r²SCAN, with Bader's analysis of the density", "program": "our DFT code", "known_error": "In our tests on over 100 crystals, our DFT code's and VASP's mean charges of an element differed by 0.01 e in the median, and by about 0.3 e at most, in perchlorates, where our DFT code's match a calculation with all the electrons."}, "notes": ["A Bader charge is not an oxidation state: in a salt it's usually smaller, and in an alloy it also counts how the atoms share the space.", "Our own script averages the atoms' charges, and gives any maximum of the density on a bond between two like atoms of a non-metal or metalloid to those atoms.", "Electrons between the atoms, as in an electride, count as an atom's unless the density has a maximum there.", "The values leave out spin–orbit coupling."], "structure": {"cell": {"a": 9.714, "b": 5.66, "c": 5.535, "beta": 107.2}, "sites": [["Pt", "4i", 0.0447, 0, 0.268], ["Pt", "8j", 0.2059, 0.2472, 0.7311], ["Au", "4i", 0.456, 0, 0.7331], ["B", "4i", 0.1687, 0, 0.0013]], "relaxed_in": "r²SCAN", "starting_structure": "a calculated one from the Alexandria database"}, "values": {"mean_charges_e": {"Pt": -0.19, "Au": 0.04, "B": 0.53}, "mean_basin_volumes_Å3": {"Pt": 16.5, "Au": 17.6, "B": 5.7}}, "ground_state": {"method": "r²SCAN", "program": "our DFT code", "energy_above_hull_meV_per_atom": 0, "magnetic_order": "none"}, "run_times": {"this_property": ["Our DFT code, r²SCAN single point with Bader charges (10 atoms, 675 k-points): 18 s on 16 vCPUs (AMD EPYC)."]}}